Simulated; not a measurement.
{"formula": "Mg8AgZn2", "space_group": "C2/m", "property": "surface energy and work function", "of": {"face": "(1 0 0)", "termination": "MgZn, with Mg at 0.20 Å beneath it as cut"}, "method": {"name": "r²SCAN on a slab", "program": "dft", "known_error": "In our r²SCAN tests, work functions were 0.2 eV too low on average and up to 0.7 (37 faces of 16 crystals), and five elements' mean surface energies within 21% of measurement; compounds' are untested."}, "notes": ["The surface stress is rough: in our test on one face of a metal, it went from 0.8 to 1.9 N/m with the mesh and the thickness.", "The cut breaks 19.1 Mg–Mg (3.03 to 3.23 Å) and 19.1 Mg–Zn (2.74 to 2.98 Å) bonds per nm², for the two new faces together.", "The slab is bare and stoichiometric. A learned potential (PET-OMat) chose its cut and starting positions, from which r²SCAN relaxed it. A reconstruction may have been missed, and no other thickness was tried."], "structure": {"cell": {"a": 15.332, "b": 4.604, "c": 6.806, "beta": 114.16}, "sites": [["Mg", "4i", 0.1041, 0, 0.4474], ["Mg", "4i", 0.1689, 0, 0.9287], ["Mg", "4i", 0.3185, 0, 0.7443], ["Mg", "4i", 0.4763, 0, 0.2357], ["Ag", "2a", 0, 0, 0], ["Zn", "4i", 0.3151, 0, 0.3303]], "relaxed_in": "r²SCAN", "starting_structure": "a calculated one from the Alexandria database", "slab": {"atoms": 22, "thickness_A": 14.0, "surface_cell": {"a": 4.6, "b": 6.81, "gamma": 90.0}}}, "values": {"surface_energy_J_per_m2": 0.87, "work_function_eV": 3.95, "tensile_surface_stress_averaged_over_directions_N_per_m": 0.5, "outer_atoms_move_out_from_slab_middle_A": {"Mg": -0.01, "Zn": -0.2}}, "ground_state": {"method": "r²SCAN", "program": "dft", "energy_above_hull_meV_per_atom": 34, "magnetic_order": "none"}, "notes_on_the_results": {"notes": ["Another cut of this face gives 0.79 J/m², as the mean of its two sides.", "Another cut of this face gives 0.78 J/m², as the mean of its two sides."]}, "run_times": {"this_property": ["The learned potential PET-OMat, first guess at the structure, which DFT may not use (11 atoms): 9 s on 4 vCPUs (AMD EPYC).", "The learned potential PET-OMat, screening and relaxations of candidate slabs, 3 runs (at most 112 atoms): from 2.4 min (1 face) to 10 min (16 faces) on 16 vCPUs (AMD EPYC), summing to 15 min.", "r²SCAN relaxation in a fixed cell, 5 runs (cell with vacuum): from 32 s (22 atoms, 48 k-points, 4 steps) to 3.7 min (44 atoms, 24 k-points, 4 steps) on 16 vCPUs, summing to 8.1 min.", "r²SCAN single point, 9 runs: from 19 s (11 atoms, 960 k-points) to 2.1 min (11 atoms, 1,092 k-points) on 16 vCPUs, summing to 11 min.", "Together these used 9.1 vCPU-hours.", "These runs were for 5 cuts of its faces together."]}}